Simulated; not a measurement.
{"formula": "Ba5Se4S", "space_group": "Immm", "property": "surface energy and band edges", "of": {"face": "(0 0 1)", "termination": "half a plane of BaS, with BaSe at 2.28 Å beneath it as cut"}, "method": {"name": "r²SCAN+rVV10 on a slab, with HSE06 for the band edges that are marked so", "program": "dft", "known_error": "In our tests on ten faces, ionisation energies were on average 0.4 eV off in HSE06 and 0.8 in r²SCAN, and up to 1.1 and 1.7 too low (MgO), and seven faces' affinities 0.3 and 0.4 eV off on average, and up to 0.9 and 1.2; the surface energy is untested."}, "notes": ["The cut leaves half of one plane on each side, and a face that ends in a whole plane can have very different values.", "The cut breaks 6.6 Ba–S (3.22 Å) and 6.6 Ba–Se (3.28 Å) bonds per nm², for the two new faces together.", "The slab is bare and stoichiometric. A learned potential (PET-OMat) chose its cut and starting positions, from which r²SCAN+rVV10 relaxed it, with its middle held. A reconstruction may have been missed.", "The remaining notes are on the crystal's structure and ground state.", "The gap in r²SCAN+rVV10 is typically 20 to 30% too narrow, by our tests."], "structure": {"cell": {"a": 4.64, "b": 6.57, "c": 23.216}, "sites": [["Ba", "2a", 0, 0, 0], ["Ba", "4i", 0, 0, 0.2007], ["Ba", "4i", 0, 0, 0.4036], ["Se", "4j", 0.5, 0, 0.0996], ["Se", "4j", 0.5, 0, 0.3016], ["S", "2d", 0.5, 0, 0.5]], "relaxed_in": "r²SCAN+rVV10", "starting_structure": "a calculated one from the Alexandria database", "slab": {"atoms": 40, "thickness_A": 23.2, "surface_cell": {"a": 6.57, "b": 9.28, "gamma": 90.0}}}, "values": {"surface_energy_J_per_m2": 0.67, "ionisation_energy_eV": 4.36, "electron_affinity_eV": 2.04, "ionisation_energy_hse06_eV": 4.65, "electron_affinity_hse06_eV": 1.81, "gap_at_face_eV": 2.32, "tensile_surface_stress_averaged_over_directions_N_per_m": 0.3, "outer_atoms_move_out_from_slab_middle_A": {"S": -0.21, "Ba": -0.17}}, "ground_state": {"method": "r²SCAN+rVV10", "program": "dft", "energy_above_hull_meV_per_atom": 4, "magnetic_order": "none"}, "notes_on_the_results": {"notes": ["Another cut of this face gives 0.65 J/m², as the mean of its two sides.", "Another cut of this face gives 0.66 J/m², as the mean of its two sides."]}, "run_times": {"this_property": ["The learned potential PET-OMat, first guess at the structure, which DFT may not use (10 atoms): 8 s on 4 vCPUs (AMD EPYC).", "The learned potential PET-OMat, screening and relaxations of candidate slabs, 3 runs (at most 128 atoms): from 24 s (1 face) to 4.3 min (14 faces) on 16 vCPUs (AMD EPYC), summing to 5.6 min.", "r²SCAN+rVV10 relaxation in a fixed cell, 10 runs (cell with vacuum): from 15 s (20 atoms, 6 k-points, 4 steps) to 45 s (40 atoms, 6 k-points, 5 steps) on 16 vCPUs (AMD EPYC), summing to 5.0 min.", "r²SCAN+rVV10 single point, 13 runs: from 13 s (20 atoms, 36 k-points) to 48 s (60 atoms, 8 k-points, cell with vacuum) on 16 vCPUs (AMD EPYC), summing to 5.7 min.", "r²SCAN+rVV10 single point, 7 runs: from 14 s (10 atoms, 40 k-points) to 31 s (40 atoms, 2 k-points, cell with vacuum) on 4 vCPUs (AMD EPYC), summing to 2.5 min.", "r²SCAN+rVV10 single point with band energies, 5 runs (cell with vacuum): from 53 s (40 atoms, 12 k-points, bands at 14 k-points) to 2.1 min (60 atoms, 8 k-points, bands at 15 k-points) on 16 vCPUs (AMD EPYC), summing to 6.5 min.", "r²SCAN+rVV10 single point with band energies (10 atoms, 25 k-points, bands at 1 k-point): 7 s on 4 vCPUs (AMD EPYC).", "HSE06 single point with band energies (10 atoms, 25 k-points, bands at 4 k-points): 19 s on 16 vCPUs (AMD EPYC).", "HSE06 single point, 5 runs (cell with vacuum): from 25 s (20 atoms, 4 k-points) to 1.7 min (40 atoms, 3 k-points) on 16 vCPUs (AMD EPYC), summing to 4.0 min.", "Together these used 7.4 vCPU-hours.", "These runs were for 5 cuts of its faces together."]}}